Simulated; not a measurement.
{"formula": "NiSe", "space_group": "R3m", "property": "phonon-limited electrical resistivity", "method": {"name": "An attempt at harmonic phonons and their coupling to each spin's electrons by linear response in PBEsol, without spin–orbit coupling", "program": "dft", "known_error": "It leaves out magnons and disorder of the spins, and in our tests it gave 0.24 to 0.79 times the measured resistivities of seven magnets that are ordered at 300 K, and Fe's current a polarisation of 21%, against 77% measured in a film (arXiv:2412.20531)."}, "notes": ["It's in PBEsol since we don't run r²SCAN's linear response on magnets.", "The remaining notes are on the crystal's structure and ground state.", "A real form can lie above another if it is made at high pressure or temperature. DFT can also misrank two forms, as r²SCAN puts rutile above anatase, and hcp Co above bcc.", "Without a U, r²SCAN can turn an insulating sulfide or selenide with moments into a metal, as r²SCAN did GaV₄S₈ in our tests, though most such metals had no gap in HSE06 either."], "caution": "The crystal's structure or ground state is in some doubt; see the notes after the results.", "structure": {"cell": {"a": 9.99, "c": 3.344}, "sites": [["Ni", "9b", 0.0849, 0.9151, 0], ["Se", "9b", 0.2204, 0.7796, 0.1456]], "relaxed_in": "r²SCAN", "starting_structure": "a calculated one from the Materials Project"}, "values": {"resistivity_300K_microohm_cm": null}, "ground_state": {"method": "r²SCAN", "program": "dft", "energy_above_hull_meV_per_atom": 12, "magnetic_order": "antiferromagnetic"}, "notes_on_the_results": {"notes": ["No value is given. PBEsol loses its moments, so the response would be of another state than the ground state's. Either state may be the real one.", "The remaining notes are on the crystal's structure and ground state.", "The crystal lies 12 meV per atom above another structure of this formula, a measured one (COD 1538817) in space group P6_3/mmc.", "DFT often gives a metal weak moments that the real one lacks, so this one's may not be real."]}, "run_times": {"this_property": ["PBEsol single point, 3 runs (12 atoms): from 10 s (4×4×4 k-mesh, spin-polarised) to 44 s (8×8×8 k-mesh, spin-polarised) on 4 vCPUs (AMD EPYC), summing to 79 s.", "PBEsol relaxation (12 atoms, 6×6×6 k-mesh, 6 steps): 30 s on 4 vCPUs (AMD EPYC).", "Together these used 7.3 vCPU-minutes."]}}